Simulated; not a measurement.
{"formula": "HfZr3O8", "space_group": "P-1", "property": "Seebeck coefficient against doping and temperature", "of": {"carriers": "holes"}, "method": {"name": "Boltzmann equation at a constant relaxation time, on r²SCAN's bands with spin–orbit coupling", "program": "The DFT code and BoltzTraP2 26.3.1", "known_error": "In our only tests with gaps over 1 eV in r²SCAN, on three oxides and TiCoSb, whose gaps reach 2.2 eV, it fell short of all 14 measured coefficients, typically by a third. Our checks add no k-points between the lines that a note describes, so a value can occasionally be off by several times what they show, above all where many bands cross near an edge, as in a supercell."}, "notes": ["Each mass is that of one parabolic band with as many holes and the same conductivity or Seebeck coefficient.", "While one sign of carrier conducts, the coefficient depends on how the relaxation time changes with energy, and not on its length. The second set of values has scattering in proportion to the density of states, which in doped crystals missed measurements by more, nearly always falling short, and sometimes had the wrong sign.", "Doping only moves the Fermi level in the static crystal's bands, which is crude at 10²¹ per cm³. Phonon drag and polarons are left out, and whether the crystal can be so doped or so heated isn't calculated.", "The remaining notes are on the crystal's structure and ground state.", "The gap in r²SCAN is typically 20 to 30% too narrow, by our tests."], "caution": "Some of these results are doubtful; see the notes after them.", "values": {"net_doping_per_cm3": [1e+18, 1e+19, 1e+20, 1e+21], "seebeck_coefficient_microvolt_per_K": {"300 K": [685, 487, 292, 106], "600 K": [751, 552, 354, 158], "900 K": [787, 589, 390, 194]}, "seebeck_coefficient_with_scattering_by_density_of_states_microvolt_per_K": {"300 K": [638, 440, 252, 105], "600 K": [728, 530, 333, 141], "900 K": [760, 561, 363, 164]}, "seebeck_coefficient_by_axis_microvolt_per_K": {"best conducting": {"300 K": [694, 496, 299, 106], "600 K": [746, 548, 349, 147], "900 K": [775, 576, 378, 178]}, "second": {"300 K": [679, 481, 287, 108], "600 K": [751, 553, 355, 160], "900 K": [784, 586, 388, 190]}, "third": {"300 K": [634, 436, 242, 96], "600 K": [808, 611, 418, null], "900 K": [905, 706, 509, 318]}}, "conductivity_over_relaxation_time_1e18_per_ohm_m_s": {"300 K": [0.011, 0.11, 1.1, 11], "600 K": [0.011, 0.11, 1.1, 11], "900 K": [0.01, 0.1, 1.0, 9.7]}, "conductivity_over_relaxation_time_by_axis_1e18_per_ohm_m_s": {"best conducting": {"300 K": [0.019, 0.19, 1.9, 20], "600 K": [0.019, 0.19, 1.9, 18], "900 K": [0.017, 0.17, 1.7, 16]}, "second": {"300 K": [0.013, 0.13, 1.3, 12], "600 K": [0.012, 0.12, 1.2, 12], "900 K": [0.011, 0.11, 1.1, 11]}, "third": {"300 K": [0.0016, 0.016, 0.15, 0.95], "600 K": [0.0014, 0.014, 0.14, null], "900 K": [0.002, 0.02, 0.21, 2.4]}}, "fermi_level_below_the_valence_band_top_eV": {"300 K": [-0.14, -0.08, -0.01, 0.08], "600 K": [-0.33, -0.21, -0.09, 0.06], "900 K": [-0.54, -0.36, -0.18, 0.02]}, "conductivity_mass_in_electron_masses": {"300 K": [2.5, 2.5, 2.5, 2.6], "600 K": [2.6, 2.6, 2.6, 2.7], "900 K": [2.8, 2.8, 2.8, 2.9]}, "seebeck_mass_in_electron_masses": {"300 K": [4.4, 4.4, 4.4, 3.9], "600 K": [3.7, 3.7, 3.6, 3.3], "900 K": [3.2, 3.2, 3.2, 3.0]}, "highest_power_factor_over_relaxation_time_1e10_W_per_m_K2_s": {"300 K": 14, "600 K": 26, "900 K": 36}, "doping_at_that_power_factor_per_cm3": {"300 K": 5e+20, "600 K": 8e+20, "900 K": 1e+21}, "seebeck_coefficient_at_that_power_factor_microvolt_per_K": {"300 K": 161, "600 K": 174, "900 K": 194}, "gap_of_these_bands_eV": 4.23}, "structure": {"cell": {"a": 5.144, "b": 5.322, "c": 10.43, "alpha": 89.94, "beta": 89.92, "gamma": 80.59}, "sites": [["Hf", "2i", 0.2236, 0.2091, 0.2291], ["Zr", "2i", 0.2233, 0.2091, 0.7292], ["Zr", "2i", 0.2245, 0.7098, 0.021], ["Zr", "2i", 0.224, 0.7095, 0.5214], ["O", "2i", 0.0488, 0.9766, 0.8782], ["O", "2i", 0.0497, 0.4786, 0.8709], ["O", "2i", 0.052, 0.9795, 0.3781], ["O", "2i", 0.0527, 0.4774, 0.3706], ["O", "2i", 0.4295, 0.3435, 0.583], ["O", "2i", 0.4305, 0.3447, 0.0842], ["O", "2i", 0.4308, 0.8467, 0.1667], ["O", "2i", 0.4322, 0.8427, 0.6669]], "relaxed_in": "r²SCAN", "starting_structure": "an ordered model of a disordered alloy, made by putting other elements into a structure from the Materials Project or the Crystallography Open Database and relaxing it with the learned potential PET-OMat"}, "ground_state": {"method": "r²SCAN", "program": "dft", "energy_above_hull_meV_per_atom": 0, "magnetic_order": "none"}, "notes_on_the_results": {"notes": ["The bands have a gap of 4.23 eV, against a gap of 4.23 eV without spin–orbit coupling.", "Within 0.3 eV of their top, the valence bands have maxima at Γ (one valley), at Γ (one valley, 0.19 eV lower) and at the zone-boundary point k = (0, 0, 0.5) (one valley, shared by 2 bands, 0.27 eV lower). Here k is in the reciprocal axes of the conventional cell. Valleys with a barrier of under 15 meV between them count as one. Where two bands cross, the interpolation can make the crossing look like a valley.", "The sums count the calculated bands' states within 1.2 eV of the band edges, with BoltzTraP2's limit on the Fermi function's argument (fd._FD_XMAX) set to 60. For the second set, our script finds the mean squared velocity at each energy in bins of 0.005 meV, on up to eight randomly shifted k-meshes.", "BoltzTraP2 interpolated the bands from 890 k-points that symmetry leaves distinct, and misses further points near the edges by about 1 meV. The crystal's lattice planes lie up to 10.4 Å apart, so each k-point near a band edge was put on a line of 12 across the zone, at right angles to those planes. As a check, the sums were repeated with lines of half as many, and with a Fourier series that is smoother from one line to the next, each time with other random shifts. That changes the given tables of Seebeck coefficients and conductivities by 5% or less, with a coefficient's size taken as at least 86 μV/K and at most 500. Any that it changes by over 5%, or doesn't give, is null, as is an axis's coefficient wherever its conductivity is. So is any mass or power factor that rests on one, or itself changes by over 10%, or whose best doping isn't settled.", "The values without an axis are for grains of all orientations side by side. In so low a symmetry the axes are the conductivity's principal ones, which are found anew at each doping and temperature. It can conduct under 5% as well along the third as it does at best, so the coefficient there is of little use.", "The highest power factor is sought among the dopings of 10¹⁷ to 10²¹ per cm³ that give the coefficient the carriers' own sign, and leave the Fermi level within 0.5 eV of the gap. At 900 K it is still rising at one of those limits."]}, "run_times": {"this_property": ["r²SCAN+SOC single point with band energies, 7 runs (24 atoms, 40 k-points): from 60 s (bands at 74 k-points) to 3.0 min (bands at 141 k-points) on 16 vCPUs, summing to 11 min.", "BoltzTraP2, band interpolation and Boltzmann transport, 3 runs (24 atoms, 22 bands): from 34 s (446 irreducible k-points) to 48 s (890 irreducible k-points) on 4 vCPUs (AMD EPYC), summing to 2.0 min.", "BoltzTraP2, band interpolation and search for valleys (24 atoms, 22 bands, 334 irreducible k-points): 3 s on 4 vCPUs (AMD EPYC).", "Together these used 3.0 vCPU-hours."]}}